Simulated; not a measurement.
{"formula": "LiPaNS", "space_group": "R-3m", "property": "magnetic ground state among collinear orders", "method": {"name": "r²SCAN", "program": "dft", "known_error": "On compounds of Ce, Yb and the actinides in our tests, it told rightly whether a magnet has a net moment or is an antiferromagnet in 29 of 41, and gave moments to 30 of 43 that have no magnetic order. Its competing phases and elements may have used any of our builds. Put on one zero, their energies agreed within 0.13 meV per atom in nine of ten, but about one magnetic run in fifty ended in another state."}, "notes": ["The moments are spins alone, and a site's is that within a sphere whose radius is about 0.4 of its atom's shortest bond.", "The values with spin–orbit coupling rest on a further run, with no atom moved and the spins started along c. All the others leave it out.", "Few compounds of Pa have been made, so a missing competing phase is likelier than usual.", "A partly filled 5f shell has several states in r²SCAN, and a calculation can end in one that is up to 0.1 eV per atom above the lowest, with another gap and another ranking of the magnetic orders.", "The moments on protactinium are the spins alone, without the orbital moment, which opposes the spin and is usually as large or larger. The real moments on protactinium, and their order, may be quite different, or they may vanish.", "r²SCAN puts the filled 5f levels of protactinium too high and the empty ones too low, so the real gap may be much wider than r²SCAN's."], "caution": "Some of these results are doubtful; see the notes after them.", "values": {"magnetic_order": "antiferromagnetic", "kind_of_order_is_decided_in_this_method": true, "net_moment_μB_per_formula_unit": 0.0, "site_moments_μB": {"Pa": [0.45, -0.45]}, "with_spin_orbit": {"sizes_of_spin_moments_μB": {"Pa": 0.41}}, "without_it_on_the_same_k_points": {"sizes_of_spin_moments_μB": {"Pa": 0.45}}, "list_of_orders": [{"order": "the ground state's order (spins opposed in all of the Pa–Pa pairs at 3.54 Å and all at 7.27 Å)", "energy_meV_per_magnetic_atom": -33}, {"order": "spins opposed in all of the Pa–Pa pairs at 3.54 Å and none at 7.27 Å", "energy_meV_per_magnetic_atom": -33}, {"order": "no moments", "energy_meV_per_magnetic_atom": 0}]}, "structure": {"cell": {"a": 3.895, "c": 30.383}, "sites": [["Li", "6c", 0, 0, 0.1944], ["Pa", "6c", 0, 0, 0.3793], ["N", "6c", 0, 0, 0.305], ["S", "6c", 0, 0, 0.1121]], "relaxed_in": "r²SCAN", "starting_structure": "a calculated one from the Alexandria database"}, "ground_state": {"method": "r²SCAN", "program": "dft", "energy_above_hull_meV_per_atom": 28}, "notes_on_the_results": {"notes": ["By their coarse meshes of k-points, the list's energies can be several meV off.", "Spins are opposed in all of the Pa–Pa pairs at 3.58 Å and in none at 3.89 Å. The spins form alternating (001) layers, 2.8 to 7.3 Å apart.", "This is the lowest state found from 11 collinear starts. The list's distances and energies, per Pa, are from rougher runs with fewer k-points, on the structure relaxed from parallel spins. With the two compared states relaxed and with the full k-points, this state lies 43 meV per Pa below the state without moments."]}}